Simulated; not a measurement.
{"formula": "Zr5Si4", "space_group": "P4_12_12", "property": "lattice thermal conductivity", "of": {"temperature_K": 600}, "method": {"name": "the phonons' Boltzmann equation with three-phonon, four-phonon and isotope scattering but none by electrons, and wave-like tunnelling between branches, on forces from r²SCAN", "program": "The DFT code, phono3py 4.13 and FourPhonon 1.3, with our own scripts for the force constants", "known_error": "In our test on six metals, against the lattice's part in published calculations that have the electrons' scattering, three came within 15% and three were about 2 to 4 times too high, and four carbides and nitrides that we checked for their high values were 4 to 9 times too high."}, "notes": ["The conductivity is a mean over directions, for the perfect lattice as it is at 0 K, whether or not that survives to this temperature.", "The force constants were fitted to the forces in 40 randomly displaced supercells, without the long-range forces of Born charges, which need a gap.", "In r²SCAN the crystal has no gap, or one of under 0.1 eV. Heat that electrons carry, which is most of a good metal's, is left out, and so is their scattering of phonons. In our test, InAs, InSb and black phosphorus, whose calculated gaps are under 0.1 eV, came within 13% of their measured conductivities. Cu, TiC and θ-TaN came within 15% of the lattice's part in published calculations that have that scattering, but W was 4 times as high. Al was about 2 to 3.5 times as high as published even without it. TiN, HfN, TaC and NbC, which were checked for their high values, were 4 to 9 times as high as published lattice parts.", "The strongest bonds set the cubic forces' share, which says little of a loosely held atom.", "The carriers' medians are weighted by the heat that each mode carries, and that of the free path needn't be the product of the other two. These medians follow whichever modes still carry the heat, so more scattering can raise them.", "Branches are counted from the lowest at each wavevector.", "The phonons' mesh has 147 wavevectors, and a listed mode's share of the heat is that of all its equivalent wavevectors together. The modes nearest Γ also stand for the longer waves that the mesh misses, so their shares, and those of the lowest frequencies, depend on the mesh.", "Tunnelling between branches is in the conductivity, and is left out of the shares of the heat and of the medians.", "The grains' walls are taken to scatter every phonon. The values by axis within one grain have the bulk crystal's tunnelling.", "An element's sites are numbered in the order in which the structure lists them.", "The heat capacity and the diffusivity too are the vibrations' alone.", "The supercells' electrons are smeared by 0.2 eV, which weakens any anomaly that comes from the Fermi surface.", "Wavevectors q are in the reciprocal axes of the conventional cell."], "caution": "Some of these results are doubtful; see the notes after them.", "values": {"conductivity_W_per_m_K": 3.7, "conductivity_by_axis_W_per_m_K": {"a": 3.9, "b": 3.9, "c": 3.1}, "isotopically_pure_conductivity_W_per_m_K": 3.7, "conductivity_in_100_nm_grains_W_per_m_K": 2.5, "conductivity_by_axis_within_one_100_nm_grain_W_per_m_K": {"a": 2.6, "b": 2.6, "c": 2.2}, "frequency_below_which_heat_is_carried_in_100_nm_grains_cm-1": {"50%": 72, "90%": 113}, "percent_of_heat_by_the_lowest_three_branches_in_100_nm_grains": 69, "lattice_thermal_diffusivity_mm2_per_s": 1.7, "isochoric_heat_capacity_MJ_per_m3_K": 2.17, "heat_carriers": {"median_free_path_nm": 39, "median_speed_km_per_s": 3.7, "median_lifetime_ps": 10, "percent_of_heat_capacity_that_carries_half_the_heat": 0.53}, "frequency_below_which_heat_is_carried_cm-1": {"50%": 63, "90%": 102}, "percent_of_heat_by_frequency_cm-1": {"0 to 40": 14, "40 to 60": 31, "60 to 80": 22, "80 to 100": 22, "100 to 120": 6, "120 to 140": 1, "over 140": 4}, "percent_of_heat_by_branch": {"1": 24, "2": 24, "3": 27, "4": 7, "5": 9, "6": 1, "7 to 108": 7}, "modes_that_carry_the_most_heat": [{"branch": 3, "at": "q = (1/7, 0, 0)", "equivalent_wavevectors": 4, "frequency_cm-1": 45, "speed_km_per_s": 6.6, "lifetime_ps": 32, "percent_of_heat": 11.1}, {"branch": 5, "at": "q = (1/7, 1/7, 1/3)", "equivalent_wavevectors": 8, "frequency_cm-1": 80, "speed_km_per_s": 5.4, "lifetime_ps": 10, "percent_of_heat": 4.3}, {"branch": 3, "at": "q = (1/7, 1/7, 0)", "equivalent_wavevectors": 4, "frequency_cm-1": 63, "speed_km_per_s": 6.2, "lifetime_ps": 14, "percent_of_heat": 3.8}, {"branch": 1, "at": "q = (1/7, 0, 1/3)", "equivalent_wavevectors": 8, "frequency_cm-1": 42, "speed_km_per_s": 3.8, "lifetime_ps": 14, "percent_of_heat": 3.4}, {"branch": 2, "at": "q = (1/7, 1/7, 0)", "equivalent_wavevectors": 4, "frequency_cm-1": 38, "speed_km_per_s": 3.9, "lifetime_ps": 30, "percent_of_heat": 3.3}, {"branch": 1, "at": "q = (1/7, 0, 0)", "equivalent_wavevectors": 4, "frequency_cm-1": 25, "speed_km_per_s": 3.8, "lifetime_ps": 27, "percent_of_heat": 3.1}, {"branch": 2, "at": "q = (1/7, 0, 1/3)", "equivalent_wavevectors": 8, "frequency_cm-1": 43, "speed_km_per_s": 3.9, "lifetime_ps": 11, "percent_of_heat": 2.9}, {"branch": 4, "at": "q = (1/7, 0, 1/3)", "equivalent_wavevectors": 8, "frequency_cm-1": 68, "speed_km_per_s": 3.9, "lifetime_ps": 10, "percent_of_heat": 2.8}], "heat_capacity_weighted_anharmonic_linewidth_percent_of_frequency": 1.6, "cubic_forces_at_classical_thermal_displacements_percent_of_harmonic": 18, "four_phonon_percent_of_heat_carrying_phonons_scattering": 6, "tunnelling_percent_of_conductivity": 7}, "structure": {"cell": {"a": 7.14, "c": 13.063}, "sites": [["Zr", "4a", 0.1758, 0.1758, 0], ["Zr", "8b", 0.0009, 0.6485, 0.714], ["Zr", "8b", 0.0012, 0.855, 0.1233], ["Si", "8b", 0.052, 0.3, 0.8116], ["Si", "8b", 0.1479, 0.7951, 0.9279]], "relaxed_in": "r²SCAN", "starting_structure": "a calculated one from the Materials Project"}, "ground_state": {"method": "r²SCAN", "program": "dft", "energy_above_hull_meV_per_atom": 0, "magnetic_order": "none"}, "notes_on_the_results": {"notes": ["Its phonons live so long that scattering by electrons, which is left out, may well dominate. So the conductivity may be several times too high, and fall too fast with temperature.", "The conductivity would be 6% higher without four-phonon scattering, and unchanged in the relaxation-time approximation.", "Our own correction for the longest sound waves, which phono3py's mesh samples poorly, gives 17% of the conductivity.", "Tunnelling isn't calculated again for the mean values without four-phonon scattering, with one isotope of each element and in grains, but is held at 0.27 W/(m K).", "By the fitted force constants, the lowest optical mode at Γ is 85 cm⁻¹, moving the atoms mostly perpendicular to c, with 84% of its kinetic energy on Zr (47% on Zr3 and 23% on Zr2) and 16% on Si; and the lowest mode of the waves that double the cell, at Z, is 47 cm⁻¹, moving the atoms mostly perpendicular to c, with 81% of its kinetic energy on Zr (34% on Zr3 and 32% on Zr2) and 19% on Si.", "A separate calculation of its harmonic spectrum, by frozen waves, found no imaginary mode at its own wavevectors."]}, "run_times": {"this_property": ["Drawing of randomly displaced supercells: 3 s on 4 vCPUs (AMD EPYC).", "r²SCAN single point, 44 runs: from 53 s (108 atoms, 12 k-points) to 4.7 min (144 atoms, 12 k-points) on 16 vCPUs, summing to 1.7 h.", "phono3py and FourPhonon, phonon Boltzmann transport with three-phonon scattering and randomly sampled four-phonon processes, after a fit of force constants to given forces (36 atoms, 147 three-phonon q-points): 5.0 min on 16 vCPUs (Intel Xeon).", "Together these used 28 vCPU-hours."]}}